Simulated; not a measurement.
{"material": "Zr₂Rh on 4H-SiC(0001)", "family": "contacts to silicon carbide", "design": {"semiconductor": "4H-SiC", "face": "(0001)", "contact": "Zr2Rh"}, "name": "Zr₂Rh on 4H-SiC(0001)", "semiconductor": "4H-SiC", "semiconductor_face": "(0001)", "contact": "Zr2Rh", "contact_structure": "relaxed from COD 1524522", "contact_space_group": "I4/mcm", "spin": "none, so any magnetic order is left out", "terminating_element": null, "segregated_element": null, "method": "Periodic cells of alternating semiconductor and contact, each with two interfaces and its own orientation of the contact, which takes the strain. The learned potential PET-MAD chose each cell's endings and arrangement. Our DFT code then relaxed all but the semiconductor's middle in r²SCAN (PAW, 480 eV). A barrier joins r²SCAN's Fermi level to the bulk's HSE06 band edges through the electrostatic potential in that middle, with spin–orbit coupling in the valence edge. It is the named face's, and the interface energy is the mean of that face's and the opposite one's. The interface energy is against the bulk semiconductor and the strained contact, whose strain energy is the learned potential's, at the chemical potentials given, which are in the middle of any range that is left free, and against the pure element for any added atoms. That with no reservoir has each cell at the potentials that favour it least, of those that the two crystals allow. A relaxation has settled once its forces are under 0.12 eV/Å and the next step promises under 0.03 eV, or once they are under 0.35 eV/Å and two steps have gained under 0.03 eV.", "check_against_measurements": {"summary": "This method failed its comparison with measurements on such contacts. Against 8 published barriers of cleanly laid or reacted contacts on bare 6H-SiC, it was 0.39 eV off (root mean square), and 0.18 eV too high on average. Seven more, on oxygen-covered 3C-SiC, were 0.71 eV too low. Over all 15, the difference between two contacts was 0.51 eV off, which is worse than the 0.41 eV of predicting none, and had the right sign in only 12 of 23 pairs that differ by 0.2 eV or more. Most compounds, and interface energies, are unchecked. The calculated gaps are 0.11 to 0.14 eV under the measured ones in Hara's thesis (Kyoto University). So these values are this method's, and aren't known to be a real contact's.", "properties": {}}, "notes": ["on this polar face the barrier is rough, as the potential's slope in the semiconductor's middle is followed in a straight line to the face", "every interface is clean and at 0 K; the search lets the outer 3 to 4 Å of each crystal mix, which for a reactive metal can take up most or all of the contact, as that may be only 11 Å thick", "the search is short and can miss the lowest arrangement, and the barriers have no image lowering or band bending", "the k-mesh is shifted to leave out the zone's centre, so states at a band's very edge aren't sampled; a negative barrier means that the Fermi level lies in the band, and its size is rough", "VASP supplied the band edges' small steps from the k-mesh to the true extrema, and the spin–orbit shift", "the search could add or remove outer atoms, so the element that meets the contact needn't be the one that usually ends this face"], "caution": "Some of these results are doubtful; see the notes after them.", "electron_barrier_eV": 1.17, "hole_barrier_eV": 1.96, "hse06_band_gap_eV": 3.14, "interface_energy_J_per_m2": 0.69, "interface_energy_with_no_reservoir_J_per_m2": 1.29, "values_are": "means over the cells", "cells_without_a_result": 0, "barrier_standard_error_eV": 0.19, "barrier_standard_error_is": "from the 0.27 eV by which such a contact's cells usually scatter", "chemical_potentials_against_the_elements_eV": {"Si": -0.36, "C": -0.36, "Zr": -0.44, "Rh": -0.89}, "cells": [{"contact_face": "(110)", "contact_strains_percent": [0.5, -5.9], "area_angstrom2": 24.6, "formula": "C24Rh7Si28Zr11", "electron_barrier_eV": 1.05, "hole_barrier_eV": 2.09, "interface_energy_J_per_m2": 0.58, "rough_electron_barrier_at_the_opposite_face_eV": 0.81, "k_mesh": [6, 6, 1], "largest_force_eV_per_angstrom": 0.053, "relaxation_settled": true, "thickest_mixed_layer_angstrom": 1.9, "contact_atoms": 18, "contact_atoms_over_3.6_angstrom_from_the_semiconductors": 9, "structure_from_the_learned_potential": {"lattice_angstrom": [[0.0, 5.327, 0.0], [-4.614, -2.664, 0.0], [1.55, 1.379, 36.528]], "species": ["Zr", "Zr", "Si", "Zr", "Rh", "Rh", "Si", "Si", "Si", "C", "C", "C", "Si", "Si", "Si", "C", "C", "C", "Si", "Si", "Si", "C", "C", "C", "Si", "Si", "Si", "C", "C", "C", "Si", "Si", "Si", "C", "C", "C", "Si", "Si", "Si", "C", "C", "C", "Si", "Si", "Si", "C", "C", "C", "Si", "Si", "Si", "C", "C", "C", "Si", "Si", "Si", "Rh", "Zr", "Zr", "Zr", "Rh", "Rh", "Zr", "Zr", "Zr", "Zr", "Rh", "Rh", "Zr"], "cartesian_positions_angstrom": [[-1.232, 4.102, -14.084], [-0.308, 1.439, -14.084], [-3.076, 2.454, -13.119], [-3.075, 0.008, -11.857], [-1.484, 2.67, -11.25], [-0.05, 0.004, -11.252], [-3.072, 1.73, -9.751], [-4.514, -0.862, -9.735], [-1.633, -0.858, -9.734], [-3.076, 1.773, -7.88], [-1.542, 4.437, -7.869], [-4.609, -0.89, -7.869], [-1.537, 0.887, -7.242], [-4.614, 0.887, -7.242], [-3.075, 3.548, -7.234], [-1.538, 0.888, -5.355], [-3.076, -1.778, -5.352], [-4.613, 0.888, -5.355], [-4.614, -0.888, -4.719], [-1.538, 4.439, -4.719], [-3.076, 1.775, -4.718], [-4.614, -0.888, -2.836], [-1.538, 4.44, -2.836], [-3.076, 1.776, -2.836], [-3.076, 0.0, -2.205], [0.0, 0.0, -2.205], [-1.538, 2.664, -2.205], [-3.076, 0.0, -0.312], [0.0, 0.0, -0.312], [-1.538, 2.664, -0.312], [-4.614, -0.888, 0.312], [-1.538, 4.44, 0.312], [-3.076, 1.776, 0.312], [-4.614, -0.888, 2.199], [-1.538, 4.44, 2.199], [-3.076, 1.776, 2.199], [-1.538, 0.888, 2.83], [-3.076, -1.776, 2.83], [-4.614, 0.888, 2.83], [-1.537, 0.892, 4.73], [-3.073, -1.776, 4.73], [-4.615, 0.888, 4.73], [-4.608, -0.89, 5.347], [-1.537, 4.446, 5.346], [-3.08, 1.774, 5.347], [-1.537, -0.875, 7.246], [-3.084, 1.773, 7.247], [-4.604, -0.891, 7.247], [-1.537, 2.667, 7.829], [-4.613, 2.666, 7.882], [-3.075, 0.002, 7.882], [-1.539, 2.665, 9.67], [-4.614, 2.663, 9.832], [-3.076, -0.001, 9.832], [-0.027, 1.79, 10.399], [-3.048, 1.789, 10.4], [-1.538, 4.41, 10.405], [-1.533, 2.665, 12.07], [-3.088, 0.01, 12.718], [-4.602, 2.673, 12.72], [-1.534, 2.66, 14.52], [-3.841, -1.338, 15.158], [-3.845, 1.326, 15.16], [-1.542, -0.002, 16.129], [-3.064, 2.677, 17.614], [-0.013, 2.678, 17.624], [-1.525, 0.02, 19.205], [-3.789, 1.396, 19.944], [-3.864, -1.268, 19.939], [-1.524, 2.68, 20.984]]}, "structure_relaxed_in_r2scan": {"lattice_angstrom": [[0.0, 5.327, 0.0], [-4.614, -2.664, 0.0], [1.542, 1.309, 36.543]], "species": ["Zr", "Zr", "Si", "Zr", "Rh", "Rh", "Si", "Si", "Si", "C", "C", "C", "Si", "Si", "Si", "C", "C", "C", "Si", "Si", "Si", "C", "C", "C", "Si", "Si", "Si", "C", "C", "C", "Si", "Si", "Si", "C", "C", "C", "Si", "Si", "Si", "C", "C", "C", "Si", "Si", "Si", "C", "C", "C", "Si", "Si", "Si", "C", "C", "C", "Si", "Si", "Si", "Rh", "Zr", "Zr", "Zr", "Rh", "Rh", "Zr", "Zr", "Zr", "Zr", "Rh", "Rh", "Zr"], "cartesian_positions_angstrom": [[-1.276, 4.165, -14.116], [-0.236, 1.504, -14.126], [-3.07, 2.473, -13.126], [-3.072, 0.011, -11.871], [-1.5, 2.7, -11.244], [-0.022, 0.033, -11.249], [-3.068, 1.744, -9.763], [-4.558, -0.848, -9.751], [-1.588, -0.838, -9.754], [-3.074, 1.778, -7.881], [-1.542, 4.447, -7.874], [-4.61, -0.88, -7.873], [-1.534, 0.895, -7.246], [-4.616, 0.896, -7.248], [-3.075, 3.555, -7.246], [-1.537, 0.89, -5.352], [-3.075, -1.775, -5.352], [-4.613, 0.89, -5.354], [-4.613, -0.886, -4.724], [-1.537, 4.441, -4.724], [-3.075, 1.778, -4.724], [-4.614, -0.888, -2.836], [-1.538, 4.44, -2.836], [-3.076, 1.776, -2.836], [-3.076, 0.0, -2.205], [0.0, 0.0, -2.205], [-1.538, 2.664, -2.205], [-3.076, 0.0, -0.312], [0.0, 0.0, -0.312], [-1.538, 2.664, -0.312], [-4.614, -0.888, 0.312], [-1.538, 4.44, 0.312], [-3.076, 1.776, 0.312], [-4.614, -0.888, 2.199], [-1.538, 4.44, 2.199], [-3.076, 1.776, 2.199], [-1.538, 0.888, 2.83], [-3.076, -1.776, 2.83], [-4.614, 0.888, 2.83], [-1.537, 0.891, 4.724], [-3.073, -1.778, 4.724], [-4.617, 0.887, 4.724], [-4.607, -0.891, 5.348], [-1.538, 4.446, 5.348], [-3.081, 1.772, 5.348], [-1.538, -0.878, 7.237], [-3.083, 1.771, 7.237], [-4.606, -0.894, 7.237], [-1.537, 2.664, 7.826], [-4.613, 2.662, 7.886], [-3.077, -0.0, 7.885], [-1.538, 2.662, 9.664], [-4.614, 2.661, 9.808], [-3.077, -0.002, 9.807], [-0.025, 1.786, 10.406], [-3.052, 1.786, 10.407], [-1.54, 4.411, 10.409], [-1.541, 2.667, 12.088], [-3.098, -0.002, 12.735], [-4.592, 2.665, 12.73], [-1.539, 2.694, 14.524], [-3.857, -1.311, 15.127], [-3.833, 1.35, 15.141], [-1.534, 0.031, 16.116], [-3.046, 2.711, 17.614], [-0.013, 2.701, 17.616], [-1.527, 0.046, 19.132], [-3.784, 1.426, 19.989], [-3.872, -1.239, 20.003], [-1.523, 2.677, 20.961]]}}, {"contact_face": "(112)", "contact_strains_percent": [0.5, -1.2], "area_angstrom2": 49.2, "formula": "C49Rh10Si53Zr19", "electron_barrier_eV": 1.3, "hole_barrier_eV": 1.84, "interface_energy_J_per_m2": 0.81, "rough_electron_barrier_at_the_opposite_face_eV": 2.18, "k_mesh": [6, 4, 1], "largest_force_eV_per_angstrom": 0.067, "relaxation_settled": true, "thickest_mixed_layer_angstrom": 2.2, "contact_atoms": 29, "contact_atoms_over_3.6_angstrom_from_the_semiconductors": 11, "structure_from_the_learned_potential": {"lattice_angstrom": [[0.0, 5.327, 0.0], [-9.227, 0.0, 0.0], [-3.338, -0.431, 33.525]], "species": ["Rh", "Rh", "Zr", "Zr", "Zr", "C", "Zr", "Zr", "Rh", "Rh", "Zr", "Zr", "Si", "Si", "Si", "Si", "C", "C", "C", "C", "C", "C", "Si", "Si", "Si", "Si", "Si", "Si", "C", "C", "C", "C", "C", "C", "Si", "Si", "Si", "Si", "Si", "Si", "C", "C", "C", "C", "C", "C", "Si", "Si", "Si", "Si", "Si", "Si", "C", "C", "C", "C", "C", "C", "Si", "Si", "Si", "Si", "Si", "Si", "C", "C", "C", "C", "C", "C", "Si", "Si", "Si", "Si", "Si", "Si", "C", "C", "C", "C", "C", "C", "Si", "Si", "Si", "Si", "Si", "Si", "C", "C", "C", "C", "C", "C", "Si", "Si", "Si", "Si", "Si", "Si", "C", "C", "C", "C", "C", "C", "Si", "Si", "Si", "Si", "Si", "Si", "Rh", "Zr", "Rh", "Zr", "Si", "Zr", "Zr", "Rh", "Zr", "Rh", "Zr", "Zr", "Zr", "Rh", "Zr", "Zr", "Rh", "Zr", "Zr"], "cartesian_positions_angstrom": [[-0.82, 4.104, -13.983], [-5.292, 4.396, -13.751], [-4.408, 1.788, -13.631], [-1.25, 1.518, -13.399], [-7.695, 3.015, -12.929], [-8.468, 1.067, -12.398], [-2.958, 4.393, -12.096], [-6.358, 0.403, -11.673], [-0.047, 4.691, -11.379], [-5.395, 3.132, -11.256], [-9.218, 1.827, -10.222], [-3.324, 1.766, -10.258], [-7.553, 4.15, -9.793], [-1.733, 4.347, -9.732], [-4.412, 4.615, -9.711], [-6.513, 1.902, -9.584], [-9.226, 1.761, -7.91], [-3.094, 1.774, -7.923], [-7.667, 4.429, -7.881], [-1.54, 4.429, -7.862], [-4.601, 4.447, -7.839], [-6.163, 1.786, -7.775], [-1.551, 0.91, -7.304], [-9.216, 3.519, -7.279], [-7.727, 0.879, -7.25], [-4.592, 0.905, -7.243], [-3.073, 3.513, -7.248], [-6.143, 3.566, -7.209], [-9.224, 3.55, -5.365], [-1.541, 0.888, -5.372], [-6.146, 3.56, -5.329], [-7.694, 0.88, -5.347], [-3.074, 3.549, -5.349], [-4.61, 0.891, -5.342], [-7.693, 4.44, -4.723], [-9.233, 1.772, -4.738], [-4.606, 4.445, -4.721], [-6.153, 1.772, -4.727], [-1.535, 4.443, -4.738], [-3.07, 1.773, -4.73], [-7.69, 4.44, -2.836], [-9.227, 1.776, -2.836], [-4.614, 4.44, -2.836], [-6.152, 1.776, -2.836], [-1.538, 4.44, -2.836], [-3.076, 1.776, -2.836], [-6.152, 5.327, -2.205], [-7.69, 2.664, -2.205], [-3.076, 5.327, -2.205], [-4.614, 2.664, -2.205], [0.0, 0.0, -2.205], [-1.538, 2.664, -2.205], [-6.152, 5.327, -0.312], [-7.69, 2.664, -0.312], [-3.076, 5.327, -0.312], [-4.614, 2.664, -0.312], [0.0, 0.0, -0.312], [-1.538, 2.664, -0.312], [-7.69, 4.44, 0.312], [-9.227, 1.776, 0.312], [-4.614, 4.44, 0.312], [-6.152, 1.776, 0.312], [-1.538, 4.44, 0.312], [-3.076, 1.776, 0.312], [-7.69, 4.44, 2.199], [-9.227, 1.776, 2.199], [-4.614, 4.44, 2.199], [-6.152, 1.776, 2.199], [-1.538, 4.44, 2.199], [-3.076, 1.776, 2.199], [-9.227, 3.552, 2.83], [-1.538, 0.888, 2.83], [-6.152, 3.552, 2.83], [-7.69, 0.888, 2.83], [-3.076, 3.552, 2.83], [-4.614, 0.888, 2.83], [-9.23, 3.549, 4.737], [-1.537, 0.885, 4.73], [-6.153, 3.559, 4.729], [-7.691, 0.889, 4.725], [-3.071, 3.552, 4.735], [-4.61, 0.888, 4.723], [-7.698, 4.445, 5.348], [-9.229, 1.768, 5.354], [-4.61, 4.442, 5.345], [-6.149, 1.778, 5.326], [-1.535, 4.444, 5.363], [-3.072, 1.772, 5.344], [-6.143, 1.775, 7.207], [-3.07, 1.773, 7.242], [-7.705, 4.446, 7.247], [-4.612, 4.443, 7.245], [-9.226, 1.767, 7.257], [-1.536, 4.453, 7.276], [-4.613, 2.657, 7.831], [-6.162, 5.335, 7.835], [-7.674, 2.66, 7.834], [-1.534, 2.669, 7.862], [-3.08, 0.008, 7.891], [-0.002, 5.331, 7.932], [-7.644, 2.644, 9.704], [-6.177, 5.327, 9.728], [-4.605, 2.638, 9.722], [-1.524, 2.677, 9.743], [-3.097, 0.013, 9.83], [-0.003, 5.331, 9.91], [-4.672, 4.418, 10.292], [-6.143, 1.744, 10.414], [-3.029, 1.825, 10.41], [-7.656, 4.374, 10.416], [-9.2, 1.858, 10.417], [-1.578, 4.399, 10.493], [-4.576, 2.792, 12.089], [-3.324, 0.058, 12.516], [-8.624, 2.73, 12.56], [-0.114, 0.028, 12.601], [-6.575, 4.183, 12.728], [-6.475, 1.445, 13.565], [-1.86, 2.706, 13.437], [-4.009, 1.474, 14.793], [-4.88, 4.062, 14.9], [-8.951, 1.479, 15.021], [-7.919, 4.089, 15.152], [-1.809, 5.287, 15.543], [-6.388, 1.44, 16.636], [-8.794, 5.357, 17.393], [-3.314, 2.567, 17.286], [-0.201, 2.634, 17.498], [-4.014, 5.305, 17.257], [-6.379, 4.077, 18.188], [-1.826, 5.308, 18.926]]}, "structure_relaxed_in_r2scan": {"lattice_angstrom": [[0.0, 5.327, 0.0], [-9.227, 0.0, 0.0], [-3.354, -0.493, 33.609]], "species": ["Rh", "Rh", "Zr", "Zr", "Zr", "C", "Zr", "Zr", "Rh", "Rh", "Zr", "Zr", "Si", "Si", "Si", "Si", "C", "C", "C", "C", "C", "C", "Si", "Si", "Si", "Si", "Si", "Si", "C", "C", "C", "C", "C", "C", "Si", "Si", "Si", "Si", "Si", "Si", "C", "C", "C", "C", "C", "C", "Si", "Si", "Si", "Si", "Si", "Si", "C", "C", "C", "C", "C", "C", "Si", "Si", "Si", "Si", "Si", "Si", "C", "C", "C", "C", "C", "C", "Si", "Si", "Si", "Si", "Si", "Si", "C", "C", "C", "C", "C", "C", "Si", "Si", "Si", "Si", "Si", "Si", "C", "C", "C", "C", "C", "C", "Si", "Si", "Si", "Si", "Si", "Si", "C", "C", "C", "C", "C", "C", "Si", "Si", "Si", "Si", "Si", "Si", "Rh", "Zr", "Rh", "Zr", "Si", "Zr", "Zr", "Rh", "Zr", "Rh", "Zr", "Zr", "Zr", "Rh", "Zr", "Zr", "Rh", "Zr", "Zr"], "cartesian_positions_angstrom": [[-0.716, 4.213, -13.987], [-5.334, 4.385, -13.763], [-4.384, 1.8, -13.65], [-1.283, 1.588, -13.467], [-7.684, 3.026, -12.985], [-8.458, 1.073, -12.452], [-2.948, 4.386, -12.046], [-6.36, 0.412, -11.673], [0.002, 4.742, -11.378], [-5.438, 3.106, -11.274], [-9.151, 1.851, -10.237], [-3.367, 1.78, -10.285], [-7.57, 4.202, -9.755], [-1.664, 4.233, -9.731], [-4.475, 4.596, -9.722], [-6.476, 1.905, -9.562], [-9.222, 1.758, -7.924], [-3.096, 1.773, -7.94], [-7.671, 4.43, -7.866], [-1.543, 4.422, -7.869], [-4.607, 4.448, -7.849], [-6.161, 1.788, -7.759], [-1.552, 0.904, -7.317], [-9.223, 3.513, -7.272], [-7.725, 0.885, -7.233], [-4.589, 0.903, -7.24], [-3.076, 3.514, -7.256], [-6.144, 3.568, -7.195], [-9.226, 3.548, -5.361], [-1.542, 0.886, -5.376], [-6.148, 3.561, -5.32], [-7.698, 0.879, -5.336], [-3.078, 3.547, -5.352], [-4.612, 0.889, -5.339], [-7.697, 4.438, -4.721], [-9.237, 1.771, -4.735], [-4.606, 4.444, -4.72], [-6.153, 1.772, -4.725], [-1.538, 4.442, -4.742], [-3.071, 1.773, -4.732], [-7.69, 4.44, -2.836], [-9.227, 1.776, -2.836], [-4.614, 4.44, -2.836], [-6.152, 1.776, -2.836], [-1.538, 4.44, -2.836], [-3.076, 1.776, -2.836], [-6.152, 5.327, -2.205], [-7.69, 2.664, -2.205], [-3.076, 5.327, -2.205], [-4.614, 2.664, -2.205], [0.0, 0.0, -2.205], [-1.538, 2.664, -2.205], [-6.152, 5.327, -0.312], [-7.69, 2.664, -0.312], [-3.076, 5.327, -0.312], [-4.614, 2.664, -0.312], [0.0, 0.0, -0.312], [-1.538, 2.664, -0.312], [-7.69, 4.44, 0.312], [-9.227, 1.776, 0.312], [-4.614, 4.44, 0.312], [-6.152, 1.776, 0.312], [-1.538, 4.44, 0.312], [-3.076, 1.776, 0.312], [-7.69, 4.44, 2.199], [-9.227, 1.776, 2.199], [-4.614, 4.44, 2.199], [-6.152, 1.776, 2.199], [-1.538, 4.44, 2.199], [-3.076, 1.776, 2.199], [-9.227, 3.552, 2.83], [-1.538, 0.888, 2.83], [-6.152, 3.552, 2.83], [-7.69, 0.888, 2.83], [-3.076, 3.552, 2.83], [-4.614, 0.888, 2.83], [-9.231, 3.551, 4.742], [-1.532, 0.887, 4.725], [-6.154, 3.558, 4.73], [-7.694, 0.887, 4.722], [-3.071, 3.554, 4.734], [-4.61, 0.892, 4.714], [-7.696, 4.445, 5.357], [-9.226, 1.771, 5.36], [-4.61, 4.451, 5.34], [-6.155, 1.773, 5.325], [-1.537, 4.449, 5.366], [-3.068, 1.77, 5.337], [-6.154, 1.768, 7.195], [-3.062, 1.77, 7.22], [-7.7, 4.447, 7.259], [-4.61, 4.455, 7.228], [-9.224, 1.774, 7.265], [-1.539, 4.459, 7.282], [-4.614, 2.657, 7.777], [-6.154, 5.334, 7.863], [-7.666, 2.66, 7.859], [-1.541, 2.673, 7.871], [-3.086, 0.017, 7.905], [0.002, 5.337, 7.932], [-7.63, 2.646, 9.735], [-6.15, 5.321, 9.765], [-4.61, 2.631, 9.607], [-1.541, 2.684, 9.743], [-3.108, 0.022, 9.868], [0.005, 5.346, 9.917], [-4.666, 4.337, 10.32], [-6.076, 1.769, 10.454], [-3.091, 1.882, 10.433], [-7.642, 4.385, 10.421], [-9.211, 1.88, 10.434], [-1.572, 4.412, 10.479], [-4.533, 2.874, 12.366], [-3.314, 0.064, 12.525], [-8.711, 2.7, 12.62], [-0.098, 0.025, 12.592], [-6.643, 4.174, 12.809], [-6.513, 1.476, 13.618], [-1.89, 2.622, 13.625], [-4.066, 1.367, 14.862], [-4.905, 4.048, 15.007], [-8.914, 1.434, 15.09], [-7.909, 4.101, 15.229], [-1.823, 5.214, 15.582], [-6.42, 1.391, 16.769], [-8.804, 5.325, 17.484], [-3.324, 2.549, 17.339], [-0.171, 2.641, 17.512], [-4.018, 5.284, 17.312], [-6.349, 4.035, 18.354], [-1.818, 5.279, 18.954]]}}], "notes_on_the_results": {"notes": ["in all of its cells the two crystals have mixed, so the interface isn't abrupt: the barrier there is that of the mixed layer found, and not of the contact's own crystal and face, and the interface energy includes the heat of that reaction, as far as this thin cell and short search let it go", "the search could add or remove atoms at the chemical potentials given, as if from a reservoir, and the interface energy includes what that gained; had the two crystals been their only source, with pure elements left over, the same cells would give 1.29 J/m², or less if those elements reacted in turn"]}, "run_times": ["structure search with the learned potential PET-MAD, 4 runs (70 to 159 atoms): 384 to 848 s each on 16 vCPUs (AMD EPYC, Intel Xeon).", "r²SCAN relaxation in our DFT code, 2 runs (70 to 131 atoms): 92 to 298 s each on 16 vCPUs (AMD EPYC).", "r²SCAN single point in our DFT code (70 atoms): 133 s on 16 vCPUs (AMD EPYC).", "r²SCAN single point in our DFT code (131 atoms): 111 s on 16 vCPUs (AMD EPYC)."]}